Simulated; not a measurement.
{"formula": "LaAg2O4", "space_group": "C2/c", "property": "relaxed structure and formation energy", "method": {"name": "r²SCAN", "program": "dft", "known_error": "On oxides and halides in our tests, it missed measured formation enthalpies by 0.07 eV per atom and volumes by 1% on average. Its competing phases and elements may have used any of our builds. Put on one zero, their energies agreed within 0.13 meV per atom in nine of ten, but about one magnetic run in fifty ended in another state."}, "notes": ["A learned potential took the relaxation's first steps, and DFT finished it. No distortion of lower symmetry was looked for, except any that an order of spins or orbitals brings, so the crystal may be unstable against one.", "The hull is built from a list of measured and predicted phases of these elements, in the same method. Most of those were relaxed by a learned potential and then loosely by DFT, which in a few left the potential's cell as it was.", "In our tests the cohesive energies of 22 transition metals missed by 0.4 eV per atom on average, and a compound carries its elements' errors in proportion.", "A label such as Ag1 counts that element's sites, in the structure's order.", "The formation energy is relative to fcc Ag, double hcp La and O₂ molecules.", "Our list of phases has no other structure of this formula, so none was compared.", "r²SCAN can choose the wrong magnetic order, or give one to a crystal that really has none."], "caution": "Some of these results are doubtful; see the notes after them.", "values": {"formation_energy_eV_per_atom": -1.489, "energy_above_hull_meV_per_atom": 0, "cohesive_energy_eV_per_atom": 4.49, "band_gap_eV": 0.52, "gap_is_direct": false, "least_direct_gap_eV": 0.57, "density_g_per_cm3": 7.2, "volume_Å3_per_atom": 13.79, "magnetic_order": "antiferromagnetic", "kind_of_order_is_decided_in_this_method": true, "net_moment_μB_per_formula_unit": 0.0, "dimensions_of_bonding": 3, "is_polar": false, "nearest_neighbours_Å": {"Ag–O": 2.01, "La–O": 2.53}, "neighbours": {"Ag1": "4 O (2 at 2.13 and 2 at 2.14 Å) and 2 Ag at 3.03 Å [AgO₄ square, angles 82 to 98°]", "Ag2": "4 O (2 at 2.01 and 2 at 2.02 Å) and 2 Ag at 3.08 Å [AgO₄ square, angles 85 to 95°]", "La": "8 O (6 at 2.53 and 2 at 2.56 Å) [distorted LaO₈ triangular dodecahedron]", "O1": "2 Ag at 2.01 and 2.14 Å (107° apart) and 2 La at 2.53 Å", "O2": "2 Ag at 2.02 and 2.13 Å (110° apart) and 2 La at 2.53 and 2.56 Å"}, "shortest_distances_of_other_pairs_Å": {"Ag–La": 3.59, "La–La": 3.98}, "lowest_mixture_of_other_formulas": [{"formula": "LaAgO3", "space_group": "Pbcm", "share_of_atoms": 0.714, "formation_energy_eV_per_atom": -1.993, "structure_is_by_analogy": true}, {"formula": "AgO", "space_group": "P2_1/c", "share_of_atoms": 0.286, "formation_energy_eV_per_atom": -0.156, "structure_is_from": "the Materials Project"}], "energy_above_that_mixture_meV_per_atom": -21}, "structure": {"cell": {"a": 8.47, "b": 10.373, "c": 6.054, "beta": 133.45}, "sites": [["Ag", "4a", 0, 0, 0], ["Ag", "4c", 0.25, 0.25, 0], ["La", "4e", 0, 0.3754, 0.25], ["O", "8f", 0.1593, 0.181, 0.2086], ["O", "8f", 0.2002, 0.4256, 0.0878]], "relaxed_in": "r²SCAN", "before_relaxation": {"source": "a guess, made by putting other elements into another crystal's structure, and relaxing or resizing it with learned potentials", "space_group": "C2/c", "cell": {"a": 8.543, "b": 10.367, "c": 6.053, "beta": 134.17}, "sites": [["Ag", "4a", 0, 0, 0], ["Ag", "4c", 0.25, 0.25, 0], ["La", "4e", 0, 0.3749, 0.25], ["O", "8f", 0.1495, 0.1793, 0.1971], ["O", "8f", 0.2033, 0.4273, 0.0937]]}}, "notes_on_the_results": {"notes": ["Through its 4 O, each Ag shares edges with 2 La, and corners with 4 Ag (Ag–O–Ag 107 to 110°) and 4 La. Through its 8 O, La shares edges with 4 Ag and 4 La, and corners with 8 Ag.", "The relaxed crystal is itself among the listed phases, one built by analogy with a form of LaCu₂O₄.", "The band gap is indirect, from a point near k = (0.43, 0.58, −0.1) to the zone-boundary point k = (0, 1, 0). The least direct gap lies at a point near k = (0.32, 0.65, −0.01). Here k is in the reciprocal axes of the conventional cell.", "Without a U, the gap in r²SCAN of a compound with moments on an open d shell can be several times too narrow."]}, "run_times": {"relaxation_and_ground_state": ["The learned potential PET-MAD, first guess at the structure, which DFT may not use (14 atoms): 15 s on 4 vCPUs (AMD EPYC).", "r²SCAN single point, 3 runs (14 atoms): from 12 s (4×4×4 k-mesh, light settings) to 18 s (4×4×4 k-mesh, spin-polarised, light settings) on 4 vCPUs (AMD EPYC), summing to 45 s.", "r²SCAN single point, 11 runs (spin-polarised): from 8 s (14 atoms, 4×4×4 k-mesh, light settings) to 28 s (28 atoms, 32 k-points, light settings) on 16 vCPUs (AMD EPYC), summing to 2.9 min.", "r²SCAN relaxation, 2 runs (14 atoms, 192 k-points, spin-polarised): 36 s (9 steps) and 37 s (6 steps) on 16 vCPUs (AMD EPYC).", "r²SCAN single point with band energies, 4 runs (14 atoms, 192 k-points, spin-polarised): from 16 s (bands at 30 k-points) to 37 s (bands at 345 k-points) on 16 vCPUs (AMD EPYC), summing to 96 s.", "Together these used 95 vCPU-minutes."]}}